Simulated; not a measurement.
{"formula": "Ti2Co5ZnB2", "space_group": "P4/mbm", "property": "Bader charges", "method": {"name": "r²SCAN, with Bader's analysis of the density", "program": "our DFT code", "known_error": "In our tests on over 100 crystals, our DFT code's and VASP's mean charges of an element differed by 0.01 e in the median, and by about 0.3 e at most, in perchlorates, where our DFT code's match a calculation with all the electrons."}, "notes": ["A Bader charge is not an oxidation state: in a salt it's usually smaller, and in an alloy it also counts how the atoms share the space.", "Our own script averages the atoms' charges, and gives any maximum of the density on a bond between two like atoms of a non-metal or metalloid to those atoms.", "Electrons between the atoms, as in an electride, count as an atom's unless the density has a maximum there.", "The remaining notes are on the crystal's structure and ground state.", "r²SCAN puts the magnetic metals Cr, Fe and Co too low in energy beside many of their compounds, so one that has been made can seem unstable, most of all where that element is among its competing phases."], "caution": "The crystal's structure or ground state is in some doubt; see the notes after the results.", "values": {"mean_charges_e": {"Ti": 1.52, "Co": -0.4, "Zn": 0.03, "B": -0.54}, "mean_basin_volumes_Å3": {"Ti": 9.1, "Co": 11.8, "Zn": 11.6, "B": 7.8}}, "structure": {"cell": {"a": 8.431, "c": 2.931}, "sites": [["Ti", "4g", 0.1756, 0.6756, 0], ["Co", "2c", 0, 0.5, 0.5], ["Co", "8j", 0.0702, 0.2205, 0.5], ["Zn", "2a", 0, 0, 0], ["B", "4g", 0.3789, 0.8789, 0]], "relaxed_in": "r²SCAN", "starting_structure": "a calculated one from the Alexandria database"}, "ground_state": {"method": "r²SCAN", "program": "our DFT code", "energy_above_hull_meV_per_atom": 20, "magnetic_order": "antiferromagnetic"}, "notes_on_the_results": {"notes": ["The remaining notes are on the crystal's structure and ground state.", "DFT often gives a metal weak moments that the real one lacks, so this one's may not be real."]}, "run_times": {"this_property": ["Our DFT code, r²SCAN single point with Bader charges (20 atoms, 396 k-points, spin-polarised): 2.6 min on 16 vCPUs (Intel Xeon)."]}}